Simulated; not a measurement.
{"formula": "Sr3GaP3", "space_group": "Cmce", "property": "surface energy and band edges", "of": {"face": "(2 0 1)", "termination": "Sr, with P at 0.35 Å, P at 0.64 Å, Sr at 0.99 Å and Ga at 1.17 Å beneath it as cut"}, "method": {"name": "r²SCAN+rVV10 on a slab, with HSE06 for the band edges that are marked so", "program": "dft", "known_error": "In our tests on ten faces, ionisation energies were on average 0.4 eV off in HSE06 and 0.8 in r²SCAN, and up to 1.1 and 1.7 too low (MgO), and seven faces' affinities 0.3 and 0.4 eV off on average, and up to 0.9 and 1.2; the surface energy is untested."}, "notes": ["Those differ slightly, which adds to the error of any difference between the runs, and can by itself fail a check.", "The cut breaks 14.1 Sr–P (3.09 to 3.39 Å) and 2.0 Ga–P (2.43 Å) bonds per nm², for the two new faces together.", "The slab is bare and stoichiometric. A learned potential (PET-OMat) chose its cut and starting positions, from which r²SCAN+rVV10 relaxed it, with its middle held. A reconstruction may have been missed."], "caution": "The crystal's structure or ground state is in some doubt; see the notes after the results.", "values": {"surface_energy_J_per_m2": 0.95, "ionisation_energy_eV": 3.96, "electron_affinity_eV": 2.98, "ionisation_energy_hse06_eV": 4.15, "electron_affinity_hse06_eV": 2.77, "gap_at_face_eV": 0.98, "tensile_surface_stress_averaged_over_directions_N_per_m": 0.6, "outer_atoms_move_out_from_slab_middle_A": {"Sr": -0.15}}, "structure": {"cell": {"a": 18.733, "b": 6.382, "c": 12.385}, "sites": [["Sr", "8f", 0, 0.1781, 0.1492], ["Sr", "16g", 0.1764, 0.1901, 0.8692], ["Ga", "8d", 0.4138, 0, 0], ["P", "8f", 0, 0.2042, 0.3983], ["P", "16g", 0.1588, 0.2044, 0.6199]], "relaxed_in": "r²SCAN+rVV10", "starting_structure": "a measured one from the Crystallography Open Database", "slab": {"atoms": 84, "thickness_A": 22.4, "surface_cell": {"a": 6.38, "b": 15.85, "gamma": 78.4}}}, "ground_state": {"method": "r²SCAN+rVV10", "program": "dft", "energy_above_hull_meV_per_atom": 0, "magnetic_order": "none"}, "notes_on_the_results": {"notes": ["Another cut of this face gives 0.88 J/m².", "The remaining notes are on the crystal's structure and ground state.", "Learned potentials relaxed some other structures of this formula and put them higher, and DFT didn't calculate them, so one may still be lower.", "At its size, the gap in r²SCAN+rVV10 is typically 20 to 40% too narrow, by our tests, and can be under half the real one."]}, "run_times": {"this_property": ["The learned potential PET-OMat, first guess at the structure, which DFT may not use (28 atoms): 7 s on 4 vCPUs (AMD EPYC).", "The learned potential PET-OMat, screening and relaxations of candidate slabs, 4 runs: from 46 s (at most 128 atoms, 1 face) to 5.0 min (at most 128 atoms, 13 faces) on 16 vCPUs (Intel Xeon), summing to 9.8 min.", "r²SCAN+rVV10 relaxation in a fixed cell, 8 runs (cell with vacuum): from 31 s (28 atoms, 16 k-points, 5 steps) to 2.4 min (84 atoms, 8 k-points, 4 steps) on 16 vCPUs (AMD EPYC), summing to 10 min.", "r²SCAN+rVV10 single point, 14 runs: from 13 s (28 atoms, 45 k-points) to 1.7 min (84 atoms, 10 k-points, cell with vacuum) on 16 vCPUs (AMD EPYC), summing to 10 min.", "r²SCAN+rVV10 single point (28 atoms, 9 k-points, cell with vacuum): 46 s on 4 vCPUs (AMD EPYC).", "r²SCAN+rVV10 single point with band energies, 6 runs: from 11 s (28 atoms, 45 k-points, bands at 1 k-point) to 8.4 min (84 atoms, 10 k-points, bands at 15 k-points, cell with vacuum) on 16 vCPUs, summing to 16 min.", "HSE06 single point (28 atoms, 12 k-points): 13 s on 32 vCPUs (AMD EPYC).", "HSE06 single point, 2 runs (cell with vacuum): 9.0 min (28 atoms, 9 k-points) and 42 min (56 atoms, 6 k-points) on 16 vCPUs (AMD EPYC).", "HSE06 single point, 2 runs (56 atoms, cell with vacuum): 40 min (6 k-points) and 1.7 h (9 k-points) on 32 vCPUs (AMD EPYC).", "Together these used 103 vCPU-hours.", "These runs were for 4 cuts of its faces together."]}}